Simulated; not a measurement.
{"formula": "HgCrMoF6", "space_group": "P-31c", "property": "magnetic ordering temperature, exchange couplings and magnons", "method": {"name": "r²SCAN+U (U = 1 eV on Cr and 2.7 eV on Mo) fit to collinear orders' energies, with a classical Monte Carlo", "program": "The DFT code and UppASD 6.0.2", "known_error": "On oxides and fluorides with a U it was mostly too low, and came within a quarter of the measured ordering temperature for 7 of 9 in our first test but only 1 of 11 in a second, where it gave 0.1 to 2 times the measured one, and it was far too high for a ferromagnetic iodide."}, "notes": ["These values belong to the calculated collinear order, which may well not be the real one, and another order would have others.", "The couplings are from the energies of collinear orders, with the relaxed crystal held. 10 runs were made, in cells of up to 36 atoms. The k-meshes have 12 to 48 points.", "The Curie–Weiss temperature is much rougher than an ordering temperature, and can have the wrong sign where couplings compete.", "A coupling's neighbours are the number of such pairs that an atom of its first site has, on average.", "With the same couplings, quantum spins S would have mean-field and Curie–Weiss temperatures (S + 1)/S times as large as these classical ones.", "With a U the couplings and magnons may still be too strong. Classical spins order too low, which can hide that in the temperature.", "The values leave out spin–orbit coupling.", "The remaining notes are on the crystal's structure and ground state.", "The gap in r²SCAN+U may be too narrow, but a U on Mo or W can also open a gap in a crystal that is really a metal.", "r²SCAN+U can choose the wrong magnetic order, or give one to a crystal that really has none."], "caution": "Some of these results are doubtful; see the notes after them.", "structure": {"cell": {"a": 5.387, "c": 15.636}, "sites": [["Hg", "2b", 0, 0, 0], ["Cr", "2c", "1/3", "2/3", 0.25], ["Mo", "2d", "2/3", "1/3", 0.25], ["F", "12i", 0.0212, 0.3735, 0.185]], "relaxed_in": "r²SCAN+U (U = 1 eV on Cr and 2.7 eV on Mo)", "starting_structure": "a calculated one from the Alexandria database"}, "values": {"curie_temperature_K": 25, "mean_field_temperature_K": 67, "curie_weiss_temperature_K": 67, "model_keeps_the_order": true, "magnon_bandwidth_meV": 23, "mean_spins_with_what_they_induce_μB": {"Cr": 3.0, "Mo": 3.0}, "chief_couplings": [{"pair": "Cr–Mo", "distance_Å": 3.11, "neighbours": 3, "J_meV": 5.73}, {"pair": "Cr–Mo", "distance_Å": 6.22, "neighbours": 3, "J_meV": 0.0}, {"pair": "Cr–Cr", "distance_Å": 5.39, "neighbours": 6, "J_meV": 0.04}, {"pair": "Mo–Mo", "distance_Å": 5.39, "neighbours": 6, "J_meV": 0.05}]}, "ground_state": {"method": "r²SCAN+U", "program": "dft", "energy_above_hull_meV_per_atom": 147, "magnetic_order": "ferromagnetic", "kind_of_order_is_decided_in_this_method": false}, "notes_on_the_results": {"notes": ["They are fitted to E = −Σ J e·e over pairs of unit vectors, so a positive J favours parallel spins. There are 5 couplings, out to 7.8 Å, which take in those of longer bonds. Of the couplings, 1 is too small to tell from none, and taken as none. The fit misses the energies by 0.00 meV per spin, where those energies span 17 meV per spin.", "All of one atom's couplings add up to: Cr +17.4, Mo +17.5 meV.", "In the model this order is stable against every small turn, so no spiral, canting or other order lies lower.", "In one direction its order has next to no stiffness, since its layers or chains are hardly coupled or since couplings cancel, and a lone layer or chain of such spins never quite orders. So the Monte Carlo's figure is only an estimate: the temperature at which the order spreads across the finite sample that was simulated, or across one of its layers. Whether and where the real crystal orders would depend on its anisotropy and on quantum fluctuations, which are left out.", "The magnons are from linear spin-wave theory without anisotropy, and some spins twist almost freely, at least in one direction, so no stiffness is given for the long waves.", "The remaining notes are on the crystal's structure and ground state.", "The magnetic order is undecided, since the lowest states are too close to rank with confidence."]}, "run_times": {"this_property": ["r²SCAN+U single point, 4 runs (18 atoms, 48 k-points, spin-polarised): 9 to 14 s each on 4 vCPUs (AMD EPYC), summing to 45 s.", "r²SCAN+U single point, 6 runs (36 atoms, 12 k-points, spin-polarised): 8 to 15 s each on 16 vCPUs, summing to 68 s.", "UppASD, classical Heisenberg Monte Carlo temperature scan with the model's ground state and spin waves (4 spins and 24 couplings per cell, supercells of some thousands of spins): 45 s on 16 vCPUs (AMD EPYC).", "Together these used 33 vCPU-minutes."]}}